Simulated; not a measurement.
{"property": "XPS core-level shifts at a defect", "host": "monoclinic HfO₂", "formula": "HfO2", "space_group": "P2_1/c", "defect": "N on a site of O next to Sn on a site of Hf", "symbol": "N_O–Sn_Hf(+1)", "charge": 1, "series": ["Core-level shifts of N in monoclinic HfO₂", "Core-level shifts of Sn in monoclinic HfO₂", "Core-level shifts of the host's atoms around a guest on a site of O next to Sn on a site of Hf in monoclinic HfO₂"], "method": "Every value is calculated by DFT, and not measured, in the plane-wave PAW program VASP 6.6.1. The cell has 144 sites, on a lattice from r²SCAN in our DFT code, with one mean-value k-point, a cutoff of 410 eV and the PAW files Hf_sv_GW, N, O and Sn_d. The start is the lowest state of this charge in an earlier search of many sites, shapes and spins, in r²SCAN and HSE06. Its relaxation is in the meta-GGA r²SCAN, as a closed shell. That state's bonds, charges and core levels are used to choose at most three atoms, within 5.5 Å of the defect. On that structure, r²SCAN, the screened hybrid HSE06 and the GGA PBEsol give each one's binding energy as the difference of two total energies (ΔSCF), without and with a whole core hole. Its electron leaves the cell, the valence electrons relax, and the atoms and the other core electrons are held. The hole has no spin, and there is no spin–orbit coupling. Such an energy holds a constant of the PAW file, so only its shift is given, from a reference in the same supercell. Our own code aligns each cell with the perfect one by its far atoms' core levels, and takes out the potential of a charged defect's images, as Kumagai and Oba's point charges (Phys. Rev. B 89, 195205) in the crystal's calculated static permittivity. Bader charges are from critic2, with the smooth valence density summed in the whole density's basins, so they can differ from all-electron ones. The warm-ups start from neutral atoms' density, which in a charged cell draws a harmless warning from VASP's mixer (BRMIX).", "definitions": "A positive shift is to a higher binding energy. It's that between two peaks of one sample, with one Fermi level, in the limit of few defects. A defect that moves the Fermi level also moves all the peaks together, which isn't counted. A charged defect's own potential is counted, with no screening by free carriers or by a nearby defect of the other sign. The initial-state part is from the Kohn–Sham core level in the ground state, and the screening part is the rest, which is negative where the electrons screen the hole better than at the reference. The final state is the one that an SCF with a closed shell reached, and there are no satellites, widths or intensities. Few atoms lie beside a dilute defect, so a shift doesn't show that its peak could be seen. A small v is a vacancy.", "lab_check": "This method missed its lab check, whose mark was a mean miss of 25%. On 36 shifts of a host's atom with one or two known bonds changed, r²SCAN's mean miss was 0.63 eV, or 56% of the measured shifts' mean size (59% in HSE06 and 52% in PBEsol). Of the 34 that were measured at 0.3 eV or more, it gave 33 the right sign and 1 almost no shift, but it gave the smaller shift of Si–H in silicon the wrong sign. All are lines of O, C, Si, Ge or As, so no metal's line was checked, and none was measured at a lone defect in a bulk crystal. They are of the same bond at a surface, at an interface or in a film, where its strain, screening and charge differ. Our shift was too large in 13 of the 14 where our defect was charged (mostly O–H), and too small in 15 of the 22 where it was neutral. On 6 shifts between two forms of a guest, mostly in heavily doped or implanted samples, r²SCAN's mean miss was 2.55 eV (89%), with every sign right. Most of that miss is from two shifts in SiO₂ between forms of opposite charge, which it made about 2.5 times too large.", "known_error": "In our tests in r²SCAN, a cell about twice as large moved 35 shifts at 16 charged defects by a mean 0.02 eV (1.5% of their mean size) and at most 0.08, and 12 shifts at 6 neutral ones by a mean 0.04 eV (6%) and at most 0.15, at a deep defect in silicon. A cutoff of 600 eV with harder PAW files for the light elements moved 20 shifts by a mean 0.01 eV (0.7%). Like atoms' core levels in the perfect cells differ by up to 0.04 eV, and mostly by under 0.01, so a shift of under 0.1 eV means little. Searching 61 defects again, with three times the random moves, found a lower state at 7 of their 183 stable charges (4%).", "notes": ["In our tests on a few gas molecules, this PAW file for Hf, with its frozen core, made Hf 4f shifts from the HfO₂ molecule's line about 0.3 eV (19%) larger than all-electron ΔSCF's in PySCF."], "lines": [{"line": "N 1s", "atom": "N1", "which": "the defect's own N", "neighbours_in_r²SCAN": "1 O at 1.51 Å, 1 Sn at 2.11 Å and 2 Hf at 2.20 Å", "Bader_charge_in_r²SCAN_e": -0.89, "against": "the line of N_O(-1) in the same crystal", "shift_eV": {"r²SCAN": 3.04, "HSE06": 3.09, "PBEsol": 2.92}, "agreement_between_methods": "The three methods agree on the sign. They span 0.17 eV, or 6% of their mean size.", "parts_in_r²SCAN_eV": {"initial_state": 2.86, "screening": 0.18}, "alignment_and_images_included_in_r²SCAN_eV": 0.37, "reference_sites_in_r²SCAN": [{"neighbours": "4 Hf at 2.10 to 2.17 Å and 4 O at 2.57 to 2.70 Å", "Bader_charge_e": -1.7}]}, {"line": "Sn 3d", "atom": "Sn2", "which": "the defect's own Sn", "neighbours_in_r²SCAN": "6 O at 2.05 to 2.53 Å and 1 N at 2.11 Å", "Bader_charge_in_r²SCAN_e": 2.48, "against": "the line of Sn_Hf(0) in the same crystal", "shift_eV": {"r²SCAN": -0.11, "HSE06": -0.11, "PBEsol": -0.11}, "agreement_between_methods": "The three methods agree on the sign. They span 0.00 eV, or 0% of their mean size.", "parts_in_r²SCAN_eV": {"initial_state": -0.01, "screening": -0.1}, "alignment_and_images_included_in_r²SCAN_eV": 0.18, "reference_sites_in_r²SCAN": [{"neighbours": "7 O at 2.04 to 2.39 Å", "Bader_charge_e": 2.56}]}, {"line": "Hf 4f", "atom": "Hf9", "which": "the Hf whose bonds the defect changes most, or one of several such, which is on or near a site of its own, 2.2 Å from the nearest part of the defect", "neighbours_in_r²SCAN": "6 O at 2.04 to 2.26 Å and 1 N at 2.20 Å", "Bader_charge_in_r²SCAN_e": 2.62, "against": "the line of Hf in the perfect crystal", "shift_eV": {"r²SCAN": 0.09, "HSE06": 0.11, "PBEsol": 0.1}, "agreement_between_methods": "The three methods don't settle the sign, as at least one is within 0.1 eV of zero. They span 0.02 eV.", "parts_in_r²SCAN_eV": {"initial_state": 0.19, "screening": -0.1}, "alignment_and_images_included_in_r²SCAN_eV": 0.19, "reference_sites_in_r²SCAN": [{"neighbours": "7 O at 2.04 to 2.25 Å", "Bader_charge_e": 2.65}]}], "structure_in_r²SCAN": {"shape": "One N lies 0.54 Å from a 3-fold site of O, with 1 O at 1.51 Å, 1 Sn at 2.11 Å and 2 Hf at 2.20 Å. One Sn lies on a 7-fold site of Hf, with 6 O at 2.05 to 2.53 Å and 1 N at 2.11 Å. Those two atoms are 2.11 Å apart. Of the host's other atoms, these have drawn apart: Hf–O from 2.14 to 3.06 Å. The site of O that holds N is of kind 2 of 2, which has 3 Hf at 2.04 to 2.14 Å in the perfect crystal.", "largest_force_eV_per_Å": 0.04, "triplet_above_the_closed_shell_at_this_structure_and_k_point_eV": 3.57, "nearest_and_most_shifted_atoms": {"columns": "atom, x, y and z (Å from the defect's middle), Bader charge (e), and initial-state shift (eV; Hf 4f, N 1s, O 1s and Sn 3d) from its own site in the perfect crystal, or for one of the defect's own atoms from its reference", "rows": ["N1 0.652 0.626 -0.542 -0.89 +2.86", "Sn2 -0.652 -0.626 0.542 +2.48 -0.01", "O3 0.828 0.088 -1.943 -0.92 +2.00", "O4 1.014 -1.760 0.897 -1.29 +0.13", "O5 -1.365 -1.959 -0.899 -1.33 +0.42", "O6 0.142 0.234 2.300 -1.30 +0.28", "O7 -2.235 0.546 1.439 -1.34 +0.20", "O8 -1.773 -2.078 1.713 -1.34 +0.30", "Hf9 2.217 2.057 0.040 +2.62 +0.19", "Hf10 -0.397 1.752 -2.113 +2.58 -0.07", "O11 -1.955 0.622 -1.228 -1.33 -0.21", "O12 1.422 2.730 -1.833 -1.30 +0.15", "O13 3.351 0.513 -1.111 -1.34 +0.17", "O14 2.859 0.598 1.484 -1.35 +0.10", "O15 0.951 3.453 0.812 -1.31 +0.25", "Hf16 2.680 -0.984 -2.429 +2.65 +0.35", "O17 -1.363 3.190 -0.894 -1.34 +0.35", "O18 -1.233 0.598 -3.752 -1.35 +0.50", "O19 3.770 -2.004 -0.888 -1.34 +0.31", "O20 1.815 -1.521 -4.290 -1.31 +0.39"]}, "references": {"N_O(-1)": "One N lies on a 4-fold site of O, with 4 Hf at 2.10 to 2.17 Å and 4 O at 2.57 to 2.70 Å. The site of O that holds N is of kind 1 of 2, which has 4 Hf at 2.14 to 2.25 Å in the perfect crystal.", "Sn_Hf(0)": "One Sn lies on a 7-fold site of Hf, with 7 O at 2.04 to 2.39 Å."}, "primitive_cell_Å": ["5.1136 0.0000 -0.0068", "0.0000 5.1816 0.0000", "-0.8647 0.0000 5.2237"], "supercell_matrix": [[-1, 2, -1], [1, 2, 1], [2, -1, -1]], "nearest_image_Å": 12.4}, "run_times": ["r²SCAN relaxation in VASP, with core levels and a triplet's single point, 3 runs (144 atoms): 472 to 1,025 s each on 16 vCPUs (AMD EPYC, Intel Xeon).", "r²SCAN relaxation of the perfect cell in VASP, with core levels and Bader charges (144 atoms): 341 s on 16 vCPUs (AMD EPYC).", "r²SCAN single point in VASP, and its Bader charges in critic2, 4 runs (144 atoms): 210 to 274 s each on 16 vCPUs (AMD EPYC, Intel Xeon).", "r²SCAN single points without a core hole and with each, in VASP, from a semilocal warm-up, 5 runs (144 atoms): 404 to 891 s each on 16 vCPUs (AMD EPYC, Intel Xeon).", "HSE06 single point without a core hole, in VASP, from a semilocal warm-up, 4 runs (144 atoms): 1,096 to 1,899 s each on 16 vCPUs (AMD EPYC, Intel Xeon).", "HSE06 single point with a core hole, in VASP, from a semilocal warm-up, 8 runs (144 atoms): 1,243 to 2,325 s each on 16 vCPUs (AMD EPYC, Intel Xeon).", "PBEsol single points without a core hole and with each, in VASP, from a semilocal warm-up, 5 runs (144 atoms): 199 to 578 s each on 16 vCPUs (AMD EPYC).", "PBEsol single point without a core hole, in VASP, from a semilocal warm-up (144 atoms): 222 s on 16 vCPUs (AMD EPYC)."]}